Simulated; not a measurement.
{"formula": "RbLa2C6O6N6Cl", "space_group": "P6_3/m", "property": "relaxed structure and formation energy", "method": {"name": "r²SCAN", "program": "dft", "known_error": "On compounds other than oxides and halides in our tests, it missed measured formation enthalpies by 0.06 eV per atom and volumes by 1.6% on average. Its competing phases and elements may have used one too. Put on one zero, their energies agreed within 0.13 meV per atom in nine of ten, but about one magnetic run in fifty ended in another state."}, "notes": ["A learned potential took the relaxation's first steps, and DFT finished it. No distortion of lower symmetry was looked for, except any that an order of spins or orbitals brings, so the crystal may be unstable against one.", "The hull is built from a list of measured and predicted phases of these elements, in the same method. Most of those were relaxed by a learned potential and then loosely by DFT, which in a few left the potential's cell as it was.", "Our list of phases has no other structure of this formula, so none was compared.", "The gap in r²SCAN is typically 20 to 30% too narrow, by our tests."], "structure": {"cell": {"a": 6.788, "c": 14.672}, "sites": [["Rb", "2c", "1/3", "2/3", 0.25], ["La", "4f", "1/3", "2/3", 0.5517], ["C", "12i", 0.0456, 0.2131, 0.0958], ["O", "12i", 0.0807, 0.4158, 0.0834], ["N", "12i", 0.0465, 0.2214, 0.5991], ["Cl", "2d", "2/3", "1/3", 0.25]], "relaxed_in": "r²SCAN", "before_relaxation": {"source": "a calculated one from the Materials Project", "space_group": "P6_3/m", "cell": {"a": 6.786, "c": 14.589}, "sites": [["Rb", "2c", "1/3", "2/3", 0.25], ["La", "4f", "1/3", "2/3", 0.5513], ["C", "12i", 0.0452, 0.213, 0.0965], ["O", "12i", 0.0797, 0.4165, 0.0836], ["N", "12i", 0.0461, 0.2217, 0.5998], ["Cl", "2d", "2/3", "1/3", 0.25]]}}, "values": {"formation_energy_eV_per_atom": -1.417, "energy_above_hull_meV_per_atom": 11, "cohesive_energy_eV_per_atom": 6.02, "band_gap_eV": 4.84, "gap_is_direct": false, "least_direct_gap_eV": 4.86, "density_g_per_cm3": 3.69, "volume_Å3_per_atom": 13.31, "magnetic_order": "none", "dimensions_of_bonding": 3, "is_polar": false, "nearest_neighbours_Å": {"C–O": 1.29, "C–N": 1.34, "La–O": 2.62, "La–Cl": 2.91, "Rb–O": 2.98}, "neighbours": {"Rb": "6 O at 2.98 Å and 3 Cl at 3.92 Å", "La": "6 O at 2.62 Å, 3 N at 2.74 Å and 1 Cl at 2.91 Å", "C": "1 O at 1.29 Å and 2 N at 1.34 and 1.35 Å", "O": "1 C at 1.29 Å, 2 La at 2.62 Å and 1 Rb at 2.98 Å", "N": "2 C at 1.34 and 1.35 Å (116° apart) and 1 La at 2.74 Å", "Cl": "2 La at 2.91 Å (180° apart) and 3 Rb at 3.92 Å"}, "shortest_distances_of_other_pairs_Å": {"La–C": 3.13, "Rb–C": 3.52, "Rb–N": 3.75}, "lowest_mixture_of_other_formulas": [{"formula": "N2", "space_group": "Pa-3", "share_of_atoms": 0.273, "formation_energy_eV_per_atom": -0.016, "structure_is_from": "the Materials Project"}, {"formula": "La2O2(CO3)", "space_group": "C2/c", "share_of_atoms": 0.273, "formation_energy_eV_per_atom": -3.049, "structure_is_from": "the Materials Project"}, {"formula": "C", "share_of_atoms": 0.204}, {"formula": "La2(CO3)3", "space_group": "I2_13", "share_of_atoms": 0.159, "formation_energy_eV_per_atom": -2.454, "structure_is_from": "our own calculations"}, {"formula": "RbCl", "space_group": "Fm-3m", "share_of_atoms": 0.091, "formation_energy_eV_per_atom": -2.225, "structure_is_from": "the Materials Project"}], "energy_above_that_mixture_meV_per_atom": 11}, "notes_on_the_results": {"notes": ["Through its 6 O, 3 N and 1 Cl, La shares edges with 3 La and 3 C, and corners with 1 La and 6 C. Through its 1 O and 2 N, C shares an edge with 1 La, and corners with 2 La and 2 C (C–N–C 116°). That count leaves out Rb.", "The formation energy is relative to bcc Rb, double hcp La, graphite, O₂ molecules, N₂ molecules and Cl₂ molecules.", "The relaxed crystal is itself among the listed phases, one from the Materials Project, and the Materials Project or the COD lists a sample in its space group.", "No moments survive from a start with parallel spins.", "The band gap is indirect, from Γ to a point near k = (0.33, 0.06, 0). The least direct gap lies at Γ. Here k is in the reciprocal axes of the conventional cell."]}, "run_times": {"relaxation_and_ground_state": ["The learned potential PET-MAD, first guess at the structure, which DFT may not use (44 atoms): 16 s on 4 vCPUs (AMD EPYC).", "r²SCAN single point, 2 runs (44 atoms): 14 s (32 k-points, spin-polarised) and 15 s (108 k-points) on 16 vCPUs (AMD EPYC).", "r²SCAN relaxation (44 atoms, 32 k-points, 5 steps): 14 s on 16 vCPUs (AMD EPYC).", "r²SCAN single point with band energies, 2 runs (44 atoms, 32 k-points): 13 s (bands at 17 k-points) and 21 s (bands at 31 k-points) on 16 vCPUs (AMD EPYC).", "Together these used 22 vCPU-minutes."]}}